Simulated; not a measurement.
{"formula": "Sr2OsN2", "space_group": "C2/m", "property": "relaxed structure and formation energy", "method": {"name": "r²SCAN", "program": "dft", "known_error": "On compounds other than oxides and halides in our tests, it missed measured formation enthalpies by 0.06 eV per atom and volumes by 1.6% on average. Its competing phases and elements may have used any of our builds. Put on one zero, their energies agreed within 0.13 meV per atom in nine of ten, but about one magnetic run in fifty ended in another state."}, "notes": ["The values with spin–orbit coupling rest on a further run, with no atom moved. All the others leave it out.", "The hull is built from a list of measured and predicted phases of these elements, in the same method. Most of those were relaxed by a learned potential and then loosely by DFT, which in a few left the potential's cell as it was.", "In our tests the cohesive energies of 22 transition metals missed by 0.4 eV per atom on average, and a compound carries its elements' errors in proportion.", "The states at the Fermi level are averaged over about 0.1 eV.", "A label such as Sr1 counts that element's sites, in the structure's order.", "The formation energy is relative to fcc Sr (ferromagnetic in r²SCAN, unlike the real metal; the moments lower that metal by about 8 meV per Sr atom), hcp Os and N₂ molecules.", "Our list of phases has no other structure of this formula, so none was compared."], "structure": {"cell": {"a": 11.474, "b": 5.302, "c": 6.944, "beta": 120.21}, "sites": [["Sr", "4i", 0.0336, 0, 0.2839], ["Sr", "4i", 0.3221, 0, 0.8746], ["Os", "4i", 0.3724, 0, 0.375], ["N", "4i", 0.1982, 0, 0.1317], ["N", "4i", 0.4904, 0, 0.722]], "relaxed_in": "r²SCAN", "before_relaxation": {"source": "a guess, made by putting other elements into a known structure and scaling its cell", "space_group": "C2/m", "cell": {"a": 11.462, "b": 5.232, "c": 7.076, "beta": 121.38}, "sites": [["Sr", "4i", 0.0412, 0, 0.2754], ["Sr", "4i", 0.319, 0, 0.8978], ["Os", "4i", 0.3732, 0, 0.3707], ["N", "4i", 0.1907, 0, 0.1203], ["N", "4i", 0.4807, 0, 0.6962]]}}, "values": {"formation_energy_eV_per_atom": -0.548, "energy_above_hull_meV_per_atom": 138, "cohesive_energy_eV_per_atom": 4.81, "band_gap_eV": 0.0, "states_at_fermi_level_per_eV_per_atom": 0.37, "unenhanced_sommerfeld_coefficient_mJ_per_K2_per_mol_of_atoms": 0.86, "density_g_per_cm3": 7.16, "volume_Å3_per_atom": 18.25, "magnetic_order": "none", "formation_energy_with_spin_orbit_eV_per_atom": -0.549, "band_gap_with_spin_orbit_eV": 0.0, "states_at_fermi_level_with_spin_orbit_per_eV_per_atom": 0.29, "dimensions_of_bonding": 3, "is_polar": false, "nearest_neighbours_Å": {"Os–N": 1.86, "Sr–N": 2.53}, "neighbours": {"Sr1": "4 N (1 at 2.59, 2 at 2.66 and 1 at 2.77 Å) [SrN₄, with angles of 87, 95 and 169°]", "Sr2": "5 N at 2.53 to 2.79 Å [distorted SrN₅ square pyramid]", "Os": "3 N (1 at 1.86, 1 at 2.00 and 1 at 2.09 Å) and 1 Os at 2.54 Å [OsN₃, flat, with angles of 103, 111 and 146°]", "N1": "1 Os at 1.86 Å and 5 Sr at 2.59 to 2.79 Å", "N2": "2 Os at 2.00 and 2.09 Å (77° apart) and 4 Sr (1 at 2.53, 1 at 2.63 and 2 at 2.66 Å)"}, "shortest_distances_of_other_pairs_Å": {"Sr–Os": 3.22, "Sr–Sr": 3.45}, "lowest_mixture_of_other_formulas": [{"formula": "Sr3OsN3", "space_group": "P6_3/m", "share_of_atoms": 0.933, "formation_energy_eV_per_atom": -0.736, "structure_is_from": "the Materials Project"}, {"formula": "Os", "share_of_atoms": 0.067}], "energy_above_that_mixture_meV_per_atom": 138}, "notes_on_the_results": {"notes": ["DFT reaches this structure both by itself and after a learned potential has taken the relaxation's first steps. No distortion of lower symmetry was looked for, except any that an order of spins or orbitals brings, so the crystal may be unstable against one.", "Through its 4 N, Sr1 shares edges with 5 Sr, and corners with 4 Sr (Sr–N–Sr 82 to 169°) and 6 Os. Through its 5 N, Sr2 shares edges with 7 Sr and 1 Os, and corners with 4 Sr (Sr–N–Sr 82 to 171°) and 5 Os. Through its 3 N, Os shares edges with 1 Sr and 1 Os, and corners with 11 Sr.", "No lower state came from starting with parallel or opposed spins. The relaxation ended with a net 0.12 μB in its cell of 10 atoms, which counts as only a trace, so the final run had no spin."]}, "run_times": {"relaxation_and_ground_state": ["The learned potential PET-MAD, first guess at the structure, which DFT may not use (10 atoms): 12 s on 4 vCPUs (Intel Xeon).", "r²SCAN single point, 4 runs (10 atoms): from 11 s (192 k-points, light settings) to 25 s (60 k-points, spin-polarised) on 4 vCPUs (Intel Xeon), summing to 76 s.", "r²SCAN single point, 9 runs: from 6 s (10 atoms, 192 k-points, spin-polarised, light settings) to 38 s (20 atoms, 96 k-points, spin-polarised, light settings) on 16 vCPUs, summing to 2.8 min.", "r²SCAN relaxation, 3 runs (10 atoms): from 10 s (100 k-points, 9 steps) to 2.7 min (240 k-points, spin-polarised, 10 steps) on 16 vCPUs (Intel Xeon), summing to 4.0 min.", "r²SCAN single point with band energies (10 atoms, 240 k-points, bands at 348 k-points): 21 s on 16 vCPUs (Intel Xeon).", "r²SCAN single point with density of states (10 atoms, 135 k-points, 1,080-point k-mesh for the density of states): 5 s on 16 vCPUs (AMD EPYC).", "r²SCAN+SOC single point with density of states (10 atoms, 135 k-points, 1,080-point k-mesh for the density of states): 85 s on 16 vCPUs (Intel Xeon).", "Together these used 2.4 vCPU-hours."]}}